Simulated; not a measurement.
{"title": "A matched pair for the selective deposition of La₂O₃: LaCp₃, with no inhibitor, on TiN(100) and on Si₃N₄", "precursor": "LaCp₃ [tris(cyclopentadienyl)lanthanum]", "series": ["Selective deposition: each precursor, with no inhibitor, on two surfaces. The first is bare TiN(100), and the second is amorphous Si₃N₄ with 4.3 NH₂ and 4.3 NH per nm²"], "method": "Plane-wave PAW DFT, on periodic slabs. Learned potentials quenched any glass and proposed the poses and paths, and r²SCAN+rVV10 refined the lowest, so it gives the structures, bond lengths and charges. The other functionals' energies are single points on those structures, with hybrids only where the slab has a gap. A lower pose or path may exist, and only a few sorts of first reaction were searched.", "known_errors": "Such calculations failed our test of whether they predict a measured selectivity. A kinetic rule, which we fixed beforehand, turned their energies into a call of growth on one surface, on the other, or with no selectivity. It was right for 22 of 50 published cases (44%), where always saying “no selectivity” is right for 25. Of the 25 selective cases it got 6 and had 3 backwards, and it called 9 of the other 25 selective. Where all the functionals agreed it was right for 19 of 38. On 24 further cases it got 11, as does that same guess. This tests the slabs, the energies and that rule together, and says nothing of any one energy's accuracy. The simpler comparisons of rates that are given here weren't tested themselves, and neither they nor the methods' agreement should be read as a forecast of whether or where a film grows. Each surface is one small, ideal patch, which is taken to stay as it is. A rate is that of the most reactive site that was found, however scarce, so a face with few such sites can seem as reactive as one with many. Steps, grain boundaries, dirt, later reactions, the precursor's decomposition in the gas and the growth of nuclei are left out, so a ratio of first steps' rates isn't a film's selectivity. This method's transition states missed our check against measurements: r²SCAN+rVV10 put 18 of 19, mostly of small molecules on silicon and metals, lower against the gas than experiments do, and was off by 0.38 eV on average (76% of their mean size, or 3.7 decades in a rate at 250 °C), and rev-vdW-DF2 by 0.30 eV (59%). A second check judged r²SCAN+rVV10's mean errors by pass marks that we fixed beforehand. Its measurements are mostly of small molecules, and its desorptions mostly of weakly bound ones, near 200 K. The 55 free-energy barriers to desorption from metals were 22% off, mostly too high, which passes, but is no better than guessing one value for all (rev-vdW-DF2 was 30% off, mostly too low, and misses). Without Au and Ag r²SCAN+rVV10's error is 32%, which would miss. The 31 on bare oxides and graphite were 18% off, which passes (rev-vdW-DF2 was 29% off, and misses). The 20 prefactors of desorption were 1.5 decades off, mostly too high, which only just passes, but is no better than guessing one value for all. The 16 free-energy barriers to a first reaction on metals were 26% off, mostly too low, which misses (rev-vdW-DF2 was 26% off, mostly too low, and misses). The 14 free-energy barriers to a layer's decomposition on metals were 51% off, mostly too high, which misses, and is no better than guessing one value for all (rev-vdW-DF2 was 50% off, and misses). The worst was four times too high, in a perfect layer that left its fragments no free site, and 3 more layers gave no value. The 10 chances that a precursor reacts at a collision were 4.2 decades off, too high in 8, which misses, and is no better than guessing one value for all (rev-vdW-DF2 was 4.0 decades off, too high in 8, and misses). About half of those references are our estimates from the dose that saturates a face, whereas the calculation is for its best site. The 12 chances that H₂ or CH₄ reacts at a collision with a metal were 1.6 decades off, too high in 12, which passes (rev-vdW-DF2 was 1.0 decades off, too high in 10, and passes). The 43 full layers' densities were 27% off, which misses. On metals the outcome was right for 42 of 43 molecules that react on heating, and 18 of 27 that leave whole, which misses. Another 5 of its slowest cases hadn't ended. No rate was checked for a precursor of Mo, Ru or Hf, on a native oxide, or for any precursor on a layer. The Si₃N₄ slab isn't in its lowest form. The values here count from the slab as it was prepared, unless they say otherwise.", "definitions": "Energies are electronic ones, in eV, with no zero-point term. A binding energy, a top and a reaction energy count from the surface and the molecule apart, and are negative where they lie lower. A reaction's top is its highest saddle, or what stands in for one, and its products may lie higher still. Its barrier is that top above the whole molecule's bound state, as it's given. No barrier was searched between that state and the gas or a path's start, so the desorption barrier is taken as the binding's size. A reaction's values are those of the site where its path was followed, and its product may lie lower at another. A table of the fastest reaction's rates takes each method's own fastest at each temperature. A star marks what is bound to the surface, and ·H a molecule or ligand that has taken up a hydrogen.", "rates": {"about": "Rates are by transition-state theory, from each named method's energies on r²SCAN+rVV10's structures, with a value for each temperature. The spread is the range of the methods' logarithms. rev-vdW-DF2 and optB88-vdW are close kin, so their agreement shows little. Gases are ideal, with their translation, rigid rotation, symmetry number and spin. Calculated vibrations are r²SCAN+rVV10's harmonic ones, of the whole molecule and of the surface's light atoms that it engages. A small imaginary one counts as real, and any under 50 cm⁻¹ is raised to that. Estimated vibrations come from a rule of ours, which turns a gas's rigid motions into soft vibrations and is fitted to calculated ones, so their prefactors are only typical ones. On 919 calculated states, most of them outside that fit, it misses the free energy's thermal part by 12% on average (about 13-fold in a rate at 280 °C), and by far more with bulky ligands, so it's shifted to match a like calculated state where there is one. Every site is taken to cover 0.2 nm², to match the calculated one, to ignore its neighbours and to trap each molecule that strikes it while it's empty. Desorption follows from that by detailed balance. “At once” marks a constant over kT/h, about 10¹³ s⁻¹, where this theory fails and no spread is given. A reaction's rate is how fast an unreacted site is converted for good, if that were its only reaction. A product can fall back until its by-product leaves, or until a further step uses it up, which is assumed to take a second. Only the time that a site spends unreacted is counted, so a rate can exceed that step's. An H atom that splits off an arriving molecule on a metal is assumed not to return. The rate includes the wait for a molecule, so it can't exceed the collisions, and methods that all reach that limit may still differ on the barrier. Tunnelling, other conformers and a weakly bound molecule's free gliding are left out, so the spread isn't the whole error. These are single steps on an ideal face, and not rates of growth.", "celsius": [150, 250, 350], "pressures_Pa": {"precursor": 10}}, "surfaces": {"TiN(100)": {"is": "bare TiN(100)", "work_function_eV": {"r²SCAN+rVV10": 2.79}}, "Si₃N₄": {"is": "amorphous Si₃N₄ with 4.3 NH₂ and 4.3 NH per nm²", "note": "This is one patch of 1.2 nm² of one glass, whose sites differ from each other and from other patches'. Its top has tetrahedra that share an edge, which may be unusually reactive.", "slab's_band_edges_from_the_vacuum_eV": {"r²SCAN+rVV10": {"highest_filled": -4.53, "lowest_empty": -0.76}, "HSE06-D3(BJ)": {"highest_filled": -5.15, "lowest_empty": -0.75}}}}, "precursor_on_the_clean_surfaces": {"TiN(100)": {"cell": "1.16 nm², 104 atoms before the gas, 3×3 k-points and 510 eV", "whole_molecule": {"held_by": "1 bond between its La and the face's N", "shortest_distances_Å": {"its La to the face's N": 3.14}, "bader_charge_of_the_bound_molecule_e": -0.13, "binding_energy_eV": {"r²SCAN+rVV10": -1.31, "rev-vdW-DF2": -1.02, "optB88-vdW": -1.3, "spread": "0.29 eV (22%)"}, "vibrations": "calculated", "desorption": {"log10_prefactor_per_second_at_250_C": 18.5, "log10_rate_constant_per_second": {"r²SCAN+rVV10": [4.1, 6.9, 8.7], "rev-vdW-DF2": [7.6, 9.7, 11.1], "optB88-vdW": [4.2, 7.0, 8.8], "spread": [3.5, 2.8, 2.4]}}}, "fastest_reaction_by_r²SCAN+rVV10_at_250_C": {"equation": "LaCp₃ → C₁₅H₁₄La* + H*, by C–H scission, on the face's metal atoms", "doubts": ["Some of these results are doubtful; see the notes after them."], "sort": "scission of one of its C–H bonds on the face's metal atoms", "lengths_at_its_top_Å": {"C–H, parting": 1.46}, "bader_charge_of_the_gas's_atoms_at_its_end_e": -1.18, "barrier_eV": {"r²SCAN+rVV10": 1.18, "rev-vdW-DF2": 1.22, "optB88-vdW": 1.21, "spread": "0.04 eV (3%)"}, "top_eV": {"r²SCAN+rVV10": -0.13, "rev-vdW-DF2": 0.2, "optB88-vdW": -0.09, "spread": "0.33 eV (254%)"}, "reaction_energy_eV": {"r²SCAN+rVV10": -1.32, "rev-vdW-DF2": -0.83, "optB88-vdW": -1.23, "spread": "0.49 eV (37%)"}, "vibrations": "calculated", "log10_prefactor_per_second_at_250_C": 13.6, "notes_on_the_results": {"doubts": ["By r²SCAN+rVV10 at 250 °C its H could return within a second, so its rate holds only if that H is carried off."]}}, "log10_rate_of_the_fastest_reaction_per_site_per_second": {"r²SCAN+rVV10": [1.3, 0.9], "rev-vdW-DF2": [-2.1, -1.9, -1.8], "optB88-vdW": [1.1, 0.9, 0.6]}, "other_reactions": [{"equation": "LaCp₃ → La(C₅H₅)₂* + C₅H₅*", "doubts": ["Some of these results are doubtful; see the notes after them."], "r²SCAN+rVV10": {"top_eV": -0.77, "reaction_energy_eV": -1.05}, "notes_on_the_results": {"doubts": ["At 250 °C its product mostly falls back.", "On its path the molecule comes near its periodic image, so the values include that contact."]}}, {"equation": "LaCp₃ → C₁₅H₁₄La* + H*, by C–H scission, with the H going to the face's N", "r²SCAN+rVV10": {"top_eV": -0.5, "reaction_energy_eV": -0.58}, "notes_on_the_results": {"doubts": ["At 250 °C its product mostly falls back."]}}]}, "Si₃N₄": {"cell": "1.16 nm², 105 atoms before the gas, 1×1 k-points and 510 eV", "whole_molecule": {"held_by": "1 bond between its La and the face's N", "shortest_distances_Å": {"its La to the face's N": 2.73}, "its_most_stretched_bond": "La–C, by 3%", "bader_charge_of_the_bound_molecule_e": -0.05, "binding_energy_eV": {"r²SCAN+rVV10": -1.56, "rev-vdW-DF2": -1.41, "optB88-vdW": -1.74, "HSE06-D3(BJ)": -1.73, "ωB97M-V": -1.69, "spread": "0.33 eV (21%)"}, "vibrations": "calculated", "desorption": {"log10_prefactor_per_second_at_250_C": 18.8, "log10_rate_constant_per_second": {"r²SCAN+rVV10": [1.7, 4.9, 7.2], "rev-vdW-DF2": [3.3, 6.3, 8.3], "optB88-vdW": [-0.6, 3.2, 5.7], "HSE06-D3(BJ)": [-0.5, 3.2, 5.7], "ωB97M-V": [0.1, 3.7, 6.1], "spread": [3.9, 3.1, 2.6]}}}, "fastest_reaction_by_r²SCAN+rVV10_at_250_C": {"equation": "N–H* + LaCp₃ → N–La(C₅H₅)₂* + CpH", "doubts": ["Some of these results are doubtful; see the notes after them."], "sort": "exchange of its C₅H₅ with the face's N–H", "lengths_at_its_top_Å": {"N–H, parting": 1.49, "H–C, forming": 1.29, "La–N, forming": 2.52}, "barrier_eV": {"r²SCAN+rVV10": 1.04, "rev-vdW-DF2": 0.97, "optB88-vdW": 0.97, "HSE06-D3(BJ)": 1.01, "ωB97M-V": 1.21, "spread": "0.24 eV (23%)"}, "top_eV": {"r²SCAN+rVV10": -0.51, "rev-vdW-DF2": -0.45, "optB88-vdW": -0.77, "HSE06-D3(BJ)": -0.72, "ωB97M-V": -0.48, "spread": "0.32 eV (63%)"}, "reaction_energy_with_the_by_product_in_the_gas_eV": {"r²SCAN+rVV10": -0.22, "rev-vdW-DF2": -0.24, "optB88-vdW": -0.46, "HSE06-D3(BJ)": -0.5, "ωB97M-V": -0.34, "spread": "0.28 eV (127%)"}, "desorption_barrier_of_the_by_product_eV": {"r²SCAN+rVV10": 0.58, "rev-vdW-DF2": 0.49, "optB88-vdW": 0.65, "HSE06-D3(BJ)": 0.55, "ωB97M-V": 0.64, "spread": "0.16 eV (28%)"}, "vibrations": "calculated", "log10_prefactor_per_second_at_250_C": 13.3, "notes_on_the_results": {"doubts": ["On its path the molecule comes near its periodic image, so the values include that contact."]}}, "log10_rate_of_the_fastest_reaction_per_site_per_second": {"r²SCAN+rVV10": [2.6, 3.6, 3.0], "rev-vdW-DF2": [3.5, 3.2, 2.5], "optB88-vdW": [3.4, 4.1, 4.0], "HSE06-D3(BJ)": [3.0, 4.0, 4.0], "ωB97M-V": [0.7, 3.0, 2.7], "spread": [2.8, 1.1, 1.5]}}}, "comparison": {"about": "These are calculated steps on ideal slabs, and no forecast of whether or where a film grows, even where the methods agree. A rule that we built on such steps called 22 of 50 published cases of selective deposition rightly (44%), where always saying “no selectivity” gets 25. What follows comes from the same states as the rates above. The precursor's uptake is how often an empty site gains it for at least a second. Where the bound molecule stays that long, every collision is assumed to count, less any that a calculated saddle before that state turns back. Otherwise it's the collisions times the chance of its likeliest reaction that leaves its central atom there. It has a range where a product can fall back or carry that atom off, or where the whole molecule, if it ignored its neighbours, would fill most sites but leaves within a second, as the further step that uses that state up takes a second or no time. Where r²SCAN+rVV10 has a by-product leave within that second, its calculated exit is the further step, and gives no range.", "log10_of_the_precursor's_uptake_on_TiN(100)_over_that_on_Si₃N₄": {"r²SCAN+rVV10": ["-2.3 to 0.0", "-2.4 to 0.4", "-2.1 to 1.1"], "rev-vdW-DF2": ["-6.1 to 0.2", "-5.1 to 0.8", "-4.2 to 1.1"], "optB88-vdW": ["-2.8 to 0.0", "-3.2 to 0.0", "-3.4 to 0.0"], "spread": [3.8, 2.7, 2.1]}, "at_250_C": "By r²SCAN+rVV10, on TiN(100) the precursor is taken up by reacting (LaCp₃ → C₁₅H₁₄La* + H*, by C–H scission, on the face's metal atoms), at about 10^1 s⁻¹, or at about 10^4 s⁻¹ if the product of another path (LaCp₃ → La(C₅H₅)₂* + C₅H₅*), which can fall back, is used up at once. On TiN(100) that holds only if the H that it loses doesn't return. On Si₃N₄ the precursor is taken up by reacting (N–H* + LaCp₃ → N–La(C₅H₅)₂* + CpH), at about 10^4 s⁻¹. Its calculated uptake is left undecided between the two by all 3 methods. It's over 1 s⁻¹ on both by r²SCAN+rVV10 and optB88-vdW."}, "run_times": {"about": "Measured hours of all the calculations that this pair draws on, most of which other records share. A card is a GPU.", "programs": ["dft", "dft", "PET-MAD-S 1.6.0", "simple-dftd3 1.7"], "r²SCAN+rVV10": {"core_hours": 928.22}, "rev-vdW-DF2": {"core_hours": 47.7}, "optB88-vdW": {"core_hours": 91.71}, "HSE06-D3(BJ)": {"core_hours": 4.96}, "ωB97M-V": {"core_hours": 28.01, "card_hours": 0.01}, "searches, and other runs": {"core_hours": 170.21, "card_hours": 0.04}}}